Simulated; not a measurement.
{"formula": "YCo3B2", "space_group": "P6/mmm", "property": "relaxed structure and ground state", "method": {"name": "BLYP", "program": "dft", "in_general": "The crystal is relaxed with density functional theory in a plane-wave PAW code, using BLYP, a GGA functional, with spin. DFT starts from a learned potential's guess (PET-MAD or PET-OMat) where that lies near the starting structure, and from the starting structure too where the guess goes far. A few collinear magnetic orders are tried wherever a moment survives, and the relaxation keeps the starting symmetry unless such an order lowers it. All this is at 0 K, for perfectly ordered crystals, without zero-point energy, spin–orbit coupling, a Hubbard U or long-range dispersion forces."}, "structure": {"cell": {"a": 5.072, "c": 3.045}, "sites": [["Y", "1a", 0, 0, 0], ["Co", "3g", 0.5, 0, 0.5], ["B", "2c", "1/3", "2/3", 0]], "relaxed_in": "BLYP", "starting_structure": "a measured one from the Crystallography Open Database", "before_relaxation": {"space_group": "P6/mmm", "cell": {"a": 5.051, "c": 3.035}, "sites": [["Y", "1a", 0, 0, 0], ["Co", "3g", 0.5, 0, 0.5], ["B", "2c", "1/3", "2/3", 0]]}}, "values": {"volume_Å3_per_atom": 11.31, "density_g_per_cm3": 7.03, "formation_energy_eV_per_atom": -0.441, "band_gap_eV": 0.0, "magnetic_order": "none"}, "measured": ["Measured at an unlisted temperature: a = 5.051 Å and c = 3.035 Å (Ido et al., Journal of Applied Physics, 1994; COD 1510628). The relaxed volume is 1.2% larger."], "notes_on_the_results": {"notes": ["Relaxed YCo₃B₂: space group P6/mmm, 6 atoms in the primitive cell, 11.31 Å³ per atom, 7.03 g/cm³", "Neighbours: Y has 6 B at 2.93 Å, 12 Co at 2.96 Å and 2 Y at 3.05 Å. Co has 4 B at 2.11 Å, 4 Co at 2.54 Å and 4 Y at 2.96 Å. B has 6 Co at 2.11 Å and 3 Y at 2.93 Å [BCo₆Y₃ tricapped trigonal prism].", "Formation energy: −0.441 eV per atom, from hcp Y (space group P6_3/mmc), ferromagnetic hcp Co (space group P6_3/mmc) and α-rhombohedral B (space group R-3m).", "Magnetism: no moments. No lower state came from starting with parallel or opposed spins.", "Band gap (BLYP): none, so it is a metal. The density of states at the Fermi level, averaged over about 0.1 eV, is 0.54 per eV per atom."]}, "run_times": {"this_calculation": ["BLYP single point, 12 runs: from 4 s (6 atoms, 576 k-points, light settings) to 25 s (12 atoms, 288 k-points, spin-polarised, light settings) on 4 vCPUs, summing to 1.9 min.", "BLYP relaxation, 2 runs (6 atoms): 13 s (768 k-points, 6 steps) and 22 s (1,600 k-points, 5 steps) on 4 vCPUs (Intel Xeon).", "BLYP single point with band energies (6 atoms, 832 k-points, bands at 272 k-points): 6 s on 4 vCPUs (AMD EPYC).", "Together these used 10 vCPU-minutes."]}}